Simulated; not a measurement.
{"formula": "Ba2AgZn4Ga3", "space_group": "P-4m2", "property": "pair of antisites", "of": {"defect": "Ga and Zn on each other's sites", "charge": 0}, "method": {"name": "r²SCAN supercell, relaxed in a fixed cell", "program": "dft", "known_error": "It wasn't checked against measurement; in our tests larger cells changed it by up to 0.52 eV, and may change it by more where the two atoms aren't neighbours or leave their sites."}, "notes": ["Two nearby atoms of unlike elements, from among Ag, Ba, Ga and Zn, were exchanged in a supercell of 50 atoms that repeats every 10.2 Å, and all atoms were relaxed in the fixed cell.", "An element's sites are numbered in the order in which the structure lists them."], "structure": {"cell": {"a": 4.582, "c": 10.577}, "sites": [["Ba", "2g", 0, 0.5, 0.2527], ["Ag", "1a", 0, 0, 0], ["Zn", "1c", 0.5, 0.5, 0.5], ["Zn", "1d", 0, 0, 0.5], ["Zn", "2g", 0, 0.5, 0.8751], ["Ga", "1b", 0.5, 0.5, 0], ["Ga", "2g", 0, 0.5, 0.6257]], "relaxed_in": "r²SCAN", "starting_structure": "a calculated one from the Alexandria database"}, "values": {"energy_to_exchange_two_nearby_atoms_eV": 0.0}, "ground_state": {"method": "r²SCAN", "program": "dft", "energy_above_hull_meV_per_atom": 41, "magnetic_order": "none"}, "notes_on_the_results": {"notes": ["The cheapest pair that stays exchanged is Ga1–Zn1 (5.29 Å), whose exchange takes 0.00 eV.", "The mean distance to the atoms that were nearest to each site goes from 2.64 to 2.66 Å with Zn on Ga1's site (4 Zn) and from 2.65 to 2.65 Å with Ga on Zn1's site (4 Ga).", "A learned potential (PET-OMat) gave DFT its first guesses, and found no other low minimum by pushing the atoms around this pair, leaving aside any in which it goes back. Also relaxed: Ga1–Zn2 (6.20 Å), 0.01 eV higher; Ag–Ga1 (3.24 Å), 0.04 eV higher; Ga1–Zn3 (2.64 Å), 0.05 eV higher; Ga2–Zn2 (2.65 Å), 0.08 eV higher; Ga2–Zn1 (2.65 Å), 0.08 eV higher; Ag–Ga2 (4.57 Å), 0.09 eV higher; Ga2–Zn3 (2.64 Å), 0.13 eV higher; Ag–Zn1 (6.20 Å), 0.16 eV higher; Ag–Zn3 (2.64 Å), 0.16 eV higher; Ag–Zn2 (5.29 Å), 0.18 eV higher; Ag–Ba (5.78 Å), 2.72 eV higher; Ba–Zn1 (5.75 Å) from a pushed guess, 2.90 eV higher; and 4 more. Part of that comparison is only on the relaxation's coarser k-points. Ba–Zn1 (3.48 Å), Ag–Ba (3.52 Å), Ba–Zn3 (3.51 Å), Ba–Zn2 (3.48 Å), Ba–Ga1 (3.52 Å) and Ba–Ga2 (3.49 Å) don't count, since on relaxing one of the two atoms goes back to its own site. Ag–Ba (5.78 Å), which is much dearer, fails a check, so its own energy is unsure. One Ba lies 5.8 Å away, about as far as the supercell reaches, yet its bond to one Zn, which is 5.3 Å from the defect, goes from 3.51 to 3.83 Å. So the distortion may be that of the defect and its copies together, and a lone one's may differ. Further pairs were relaxed only with that potential, which puts Ba–Ga2 (3.95 Å) and Ba–Zn3 (3.99 Å) higher, though it can misrank them."]}, "run_times": {"this_property": ["The learned potential PET-OMat, relaxations of a supercell with an antisite pair, 2 runs (50 atoms): 58 s (19 defect positions) and 85 s (4 defect positions) on 16 vCPUs (AMD EPYC).", "r²SCAN relaxation in a fixed cell, 25 runs (50 atoms, 18 k-points): from 34 s (4 steps) to 3.6 min (19 steps) on 16 vCPUs, summing to 34 min.", "r²SCAN single point, 58 runs (50 atoms): from 58 s (18 k-points, spin-polarised) to 7.2 min (144 k-points) on 16 vCPUs, summing to 2.0 h.", "r²SCAN single point, 2 runs (10 atoms): 22 s (90 k-points) and 2.3 min (720 k-points) on 4 vCPUs (AMD EPYC).", "Together these used 41 vCPU-hours.", "Its runs, timed or not, include those on the perfect crystal."]}}